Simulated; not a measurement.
{"material": "Im-3m Cr(110) on Pm-3m CoAl(110)", "family": "joints between two conductors", "design": {"substrate": "CoAl", "film": "Cr", "fit": 1}, "method": "One abrupt interface between two stoichiometric slabs in vacuum, at 0 K, with the film strained to the substrate. Indices are on the axes of each space group's standard setting. Each crystal was relaxed beforehand in r²SCAN+rVV10 in VASP. The learned potential PET-MAD ranked its faces and endings, and with D3 chose the arrangement, and but for magnetic metals and some other magnets set the film's thinning and inner displacements and each slab's far face, which DFT holds as they are. r²SCAN+rVV10 in our DFT code (PAW, 480 eV, dipole correction) relaxed up to 6 Å on each side of the interface, and the same atoms of each slab alone, for up to three pairs of endings. The values are those of the pair with the highest work of separation less the cost of its two cuts, which is the potential's less what the bare slabs gain in DFT.", "check_against_measurements": {"summary": "The works were compared with published values for 30 pairs. The 6 pairs of solid elements, whose values rest on estimated surface energies, were 0.27 J/m² off (root mean square), but the 24 of a metal on a carbide, nitride or boride, mostly measured as liquid drops and then raised by 28% (the median by which the solid metals' calculated surface energies exceed their liquids' measured surface tensions), were 1.3 J/m² too high on average, and their differences hardly beat predicting none (1.15 against 1.26 J/m²). The work functions of 41 faces, nearly all of elements, were 0.31 eV off, and 0.11 eV too low on average. Works between other compounds, and the distance, are unchecked. About a fifth of the library was added after this comparison: most of its magnets, ordered alloys and semimetals, every crystal of over 24 atoms, and those with Pr, Nd or a noble gas.", "properties": {"work of separation": {"bar": "missed, with an error in a change of 1.18 J/m², against a bar of 0.45 and 1.44 for predicting no change", "least_change_taken_as_resolved": "1.45 J/m²"}, "contact potential": {"bar": "missed, with an error in a change of 0.41 eV, against a bar of 0.30 and 0.82 for predicting no change", "least_change_taken_as_resolved": "0.45 eV"}}}, "warnings": ["r²SCAN makes chromium's moments several times too large, and its real order is a spin-density wave, so these values needn't be real chromium's.", "Chromium's calculated lattice constant is 2.3% over the measured one, so the strains aren't real chromium's.", "Nothing tests how far the two crystals would react in time, or whether this interface could be grown. Other faces, endings or oxygen contents can give very different values."], "substrate": {"formula": "CoAl", "space_group": "Pm-3m", "lattice_lengths_A": [2.817, 2.817, 2.817], "face": "(110)", "cells_in_the_ending": 1, "outer_planes_before_relaxing": "CoAl, CoAl at 2.0 Å", "on_the_relaxed_bare_face": "each element's outermost atom lies at a depth of 0.0 Å for Al and 0.2 Å for Co", "bare_work_function_eV": 5.01}, "film": {"formula": "Cr", "space_group": "Im-3m", "lattice_lengths_A": [2.951, 2.951, 2.951], "face": "(110)", "cells_in_the_ending": 1, "outer_planes_before_relaxing": "Cr₂, Cr₂ at 2.1 Å", "space_group_note": "The group is that without the spins. The cell was relaxed in a magnetic order of lower symmetry.", "note": "The lattice lengths are the unstrained crystal's, and the bare levels the strained film's.", "bare_work_function_eV": 5.13}, "fit": "1 cell of Cr(110) on 1 of CoAl(110), with [001] along [001], in 11.2 Å² and 24 atoms; the film is strained by −4.5% and −4.5% in the plane and +5.0% along its normal", "values": {"work_of_separation_J_per_m2": 5.85, "shortest_distance_across_A": 2.52, "contact_potential_eV": 0.13}, "standard_errors": {}, "definitions": {"work_of_separation_J_per_m2": "The energy to part the interface into two relaxed slabs, with the film still strained.", "shortest_distance_across_A": "The shortest distance between an atom of the substrate and one of the film.", "contact_potential_eV": "The film's work function less the substrate's, on the bare faces that join."}, "search": ["the learned potential PET-MAD, with D3's dispersion, relaxed 32 placings, and has a work of separation of 6.27 J/m² for this one", "CoAl ends, before relaxing and in one cell of its face, in CoAl, CoAl at 2.0 Å", "Cr ends, before relaxing and in one cell of its face, in Cr₂, Cr₂ at 2.1 Å", "the potential has no spin, and was given V in place of Cr", "in the search, magnetic Cr kept its bulk's structure throughout"], "other_endings": [], "bonding": "shortest distance across 2.52 Å (Cr–Co, the film's atom first); contacts within 1.17 times their covalent radii and 0.7 Å of both atoms' shortest: Cr–Co 35.7 per nm² at 2.52–2.93 Å, Cr–Al 35.7 per nm² at 2.60–2.91 Å", "magnetism": ["bulk Cr is antiferromagnetic, with 2.7 µB on Cr, which came lowest from 3 collinear starts in VASP's r²SCAN before it was relaxed, by 293 meV for each magnetic atom; longer and non-collinear orders weren't tried, and the real crystal's may differ", "in our DFT code's spheres, which differ from VASP's, its magnetic atoms nearest the interface have 2.1 to 2.2 µB on Cr, against 2.6 µB on Cr at the bare face; inside the slab they have 2.2 µB on Cr", "Cr's cells are counted as magnetic ones, and its slab's moments needn't cancel", "with spins started as in the bulk, the joined cell has −0.6 µB, and its parts 0.0"], "moments_of_the_structures_atoms_bohr_magnetons": [-1.06, 0.04, 0.03, 0.02, -0.24, 0.0, 0.36, -0.0, -0.45, -0.0, 0.94, -0.01, 2.71, -2.72, 2.28, -2.29, 2.15, -2.16, 2.07, -2.08, 2.03, -2.1, 2.12, -2.15], "structure": {"cell_A": [[2.817, 0.0, 0.0], [0.0, 3.983, 0.0], [0.0, 0.0, 38.4]], "symbols": "Co Al Co Al Co Al Co Al Co Al Co Al Cr Cr Cr Cr Cr Cr Cr Cr Cr Cr Cr Cr", "substrate_atoms": 12, "positions_from_the_learned_potential_A": [[0.0, 1.99, 7.81], [1.41, 0.0, 7.65], [0.0, 3.98, 9.75], [1.41, 1.99, 9.7], [0.0, 1.99, 11.71], [1.41, 3.98, 11.7], [2.82, 3.98, 13.69], [1.41, 1.99, 13.68], [2.82, 1.99, 15.64], [1.41, 3.98, 15.68], [2.81, 3.98, 17.69], [1.41, 1.99, 17.62], [1.41, 1.99, 30.75], [2.81, 0.0, 30.75], [1.41, 0.0, 28.56], [2.81, 1.99, 28.56], [1.41, 1.99, 26.36], [2.81, 0.0, 26.36], [1.41, 0.0, 24.17], [2.81, 1.99, 24.17], [1.41, 1.99, 21.98], [2.81, 0.0, 21.98], [1.41, 0.0, 19.79], [2.81, 1.99, 19.79]], "relaxed_positions_A": [[0.0, 1.99, 7.81], [1.41, 0.0, 7.65], [0.0, 3.98, 9.75], [1.41, 1.99, 9.7], [0.0, 1.99, 11.71], [1.41, 3.98, 11.7], [2.82, 3.98, 13.7], [1.41, 1.99, 13.7], [2.82, 1.99, 15.68], [1.41, 3.98, 15.72], [2.82, 3.98, 17.73], [1.41, 1.99, 17.7], [1.41, 1.99, 30.57], [2.82, 0.0, 30.57], [1.41, 0.0, 28.38], [2.82, 1.99, 28.38], [1.41, 1.99, 26.19], [2.82, 0.0, 26.19], [1.41, 0.0, 24.07], [2.82, 1.99, 24.07], [1.41, 1.99, 21.95], [2.82, 0.0, 21.96], [1.41, 0.0, 19.82], [2.82, 1.99, 19.89]], "largest_force_eV_per_A": 0.026}, "run_times": ["structure search with the learned potential PET-MAD and D3 (24 atoms): 60 s on 16 vCPUs (AMD EPYC).", "r²SCAN+rVV10 relaxation of a slab in our DFT code, 3 runs (12 to 24 atoms): 32 to 221 s each on 16 vCPUs (Intel Xeon).", "r²SCAN+rVV10 single point of a slab in our DFT code, 3 runs (12 to 24 atoms): 21 to 171 s each on 16 vCPUs (Intel Xeon)."]}